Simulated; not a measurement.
{"formula": "Al2SnO4", "space_group": "Ama2", "property": "infrared spectrum", "method": {"name": "r²SCAN, from the harmonic vibrations at Γ and the Born charges", "program": "dft", "known_error": "In our tests of r²SCAN on 200 measured infrared and Raman lines of 41 crystals, half of the frequencies were within 1.6% and nine in ten within 7%, soft ones worst, but no intensity was compared with a measurement."}, "notes": ["By symmetry, the optical modes are 9A2, seen in Raman spectra alone; and 10A1 + 9B1 + 11B2, seen in both Raman and infrared spectra.", "Only a few kinds of bond are examined in naming a mode's motion, so it may also stretch others.", "The lines are at their harmonic, transverse frequencies. Stability away from Γ wasn't calculated. Intensities are areas, averaged over directions and for a mole of the formula as it's written. A relative one has the largest as 100, and is null where symmetry forbids the line. Brackets give the direction of the field that is absorbed. Only the main shares of the kinetic energy are given.", "The values leave out spin–orbit coupling.", "The remaining notes are on the crystal's structure and ground state.", "The gap in r²SCAN is typically 20 to 30% too narrow, by our tests."], "caution": "Some of these results are doubtful; see the notes after them.", "structure": {"cell": {"a": 8.311, "b": 9.404, "c": 5.036}, "sites": [["Al", "8c", 0.0533, 0.1704, 0], ["Sn", "4b", 0.25, 0.051, 0.4803], ["O", "4a", 0, 0, 0.0947], ["O", "4b", 0.25, 0.1839, 0.1405], ["O", "8c", 0.0666, 0.1977, 0.6534]], "relaxed_in": "r²SCAN", "starting_structure": "a calculated one, made by putting other elements into a structure from the Materials Project or the Crystallography Open Database and relaxing it with the learned potential PET-OMat"}, "values": {"infrared_active_lines": 30, "strongest_line_cm-1": 767, "its_intensity_km_per_mol": 551, "total_intensity_km_per_mol": 5230, "highest_polar_longitudinal_frequency_cm-1": 994, "lines": [{"frequency_cm-1": 72, "symmetry": "B1 (∥ a)", "relative_intensity": 4, "raman_active": true, "kinetic_energy": "O 45%, Al 36%, Sn 19%"}, {"frequency_cm-1": 81, "symmetry": "B2 (∥ b)", "relative_intensity": 4, "raman_active": true, "kinetic_energy": "Sn 73%, O 24%"}, {"frequency_cm-1": 107, "symmetry": "A1 (∥ c)", "relative_intensity": 6, "raman_active": true, "kinetic_energy": "Sn 84%"}, {"frequency_cm-1": 130, "symmetry": "B1 (∥ a)", "relative_intensity": 39, "raman_active": true, "kinetic_energy": "O 62%, Sn 25%"}, {"frequency_cm-1": 133, "symmetry": "A2", "relative_intensity": null, "raman_active": true, "kinetic_energy": "Sn 90%"}, {"frequency_cm-1": 143, "symmetry": "A2", "relative_intensity": null, "raman_active": true, "kinetic_energy": "O 64%, Al 28%"}, {"frequency_cm-1": 147, "symmetry": "B2 (∥ b)", "relative_intensity": 2, "raman_active": true, "kinetic_energy": "O 59%, Sn 28%"}, {"frequency_cm-1": 185, "symmetry": "A1 (∥ c)", "relative_intensity": 20, "raman_active": true, "kinetic_energy": "Sn 50%, O 37%"}, {"frequency_cm-1": 189, "symmetry": "B2 (∥ b)", "relative_intensity": 4, "raman_active": true, "kinetic_energy": "O 52%, Sn 31%, Al 17%"}, {"frequency_cm-1": 223, "symmetry": "A2", "relative_intensity": null, "raman_active": true, "kinetic_energy": "O 85%"}, {"frequency_cm-1": 240, "symmetry": "A1 (∥ c)", "relative_intensity": 0, "raman_active": true, "kinetic_energy": "O 81%"}, {"frequency_cm-1": 291, "symmetry": "A2", "relative_intensity": null, "raman_active": true, "kinetic_energy": "Al 67%, O 32%"}, {"frequency_cm-1": 298, "symmetry": "B1 (∥ a)", "relative_intensity": 2, "raman_active": true, "kinetic_energy": "O 60%, Al 35%"}, {"frequency_cm-1": 304, "symmetry": "A1 (∥ c)", "relative_intensity": 16, "raman_active": true, "kinetic_energy": "O 94%"}, {"frequency_cm-1": 309, "symmetry": "B2 (∥ b)", "relative_intensity": 0, "raman_active": true, "kinetic_energy": "O 57%, Al 33%"}, {"frequency_cm-1": 346, "symmetry": "A2", "relative_intensity": null, "raman_active": true, "kinetic_energy": "O 64%, Al 35%"}, {"frequency_cm-1": 357, "symmetry": "B1 (∥ a)", "relative_intensity": 44, "raman_active": true, "kinetic_energy": "O 71%, Al 28%"}, {"frequency_cm-1": 366, "symmetry": "B2 (∥ b)", "relative_intensity": 4, "raman_active": true, "kinetic_energy": "O 86%"}, {"frequency_cm-1": 376, "symmetry": "A1 (∥ c)", "relative_intensity": 8, "raman_active": true, "kinetic_energy": "O 80%, Al 17%"}, {"frequency_cm-1": 415, "symmetry": "B2 (∥ b)", "relative_intensity": 14, "raman_active": true, "kinetic_energy": "O 68%, Al 30%"}, {"frequency_cm-1": 431, "symmetry": "A1 (∥ c)", "relative_intensity": 39, "raman_active": true, "kinetic_energy": "O 50%, Al 48%"}, {"frequency_cm-1": 445, "symmetry": "B1 (∥ a)", "relative_intensity": 21, "raman_active": true, "kinetic_energy": "Al 55%, O 45%"}, {"frequency_cm-1": 463, "symmetry": "B2 (∥ b)", "relative_intensity": 81, "raman_active": true, "kinetic_energy": "O 78%, Al 18%"}, {"frequency_cm-1": 484, "symmetry": "A2", "relative_intensity": null, "raman_active": true, "kinetic_energy": "O 68%, Al 31%"}, {"frequency_cm-1": 519, "symmetry": "A1 (∥ c)", "relative_intensity": 7, "raman_active": true, "kinetic_energy": "O 93%"}, {"frequency_cm-1": 544, "symmetry": "A1 (∥ c)", "relative_intensity": 40, "raman_active": true, "kinetic_energy": "Al 71%, O 29%", "motion": "stretches Al–O"}, {"frequency_cm-1": 578, "symmetry": "B2 (∥ b)", "relative_intensity": 0, "raman_active": true, "kinetic_energy": "Al 59%, O 41%"}, {"frequency_cm-1": 624, "symmetry": "A2", "relative_intensity": null, "raman_active": true, "kinetic_energy": "Al 74%, O 26%", "motion": "stretches Al–O"}, {"frequency_cm-1": 627, "symmetry": "B1 (∥ a)", "relative_intensity": 97, "raman_active": true, "kinetic_energy": "Al 59%, O 40%", "motion": "stretches Al–O"}, {"frequency_cm-1": 630, "symmetry": "A1 (∥ c)", "relative_intensity": 95, "raman_active": true, "kinetic_energy": "Al 75%, O 25%", "motion": "stretches Al–O"}, {"frequency_cm-1": 683, "symmetry": "B2 (∥ b)", "relative_intensity": 32, "raman_active": true, "kinetic_energy": "O 57%, Al 43%", "motion": "stretches Al–O"}, {"frequency_cm-1": 758, "symmetry": "B1 (∥ a)", "relative_intensity": 9, "raman_active": true, "kinetic_energy": "O 89%", "motion": "stretches Al–O"}, {"frequency_cm-1": 767, "symmetry": "B1 (∥ a)", "relative_intensity": 100, "raman_active": true, "kinetic_energy": "O 78%, Al 22%", "motion": "stretches Al–O"}, {"frequency_cm-1": 774, "symmetry": "A2", "relative_intensity": null, "raman_active": true, "kinetic_energy": "O 71%, Al 29%", "motion": "stretches Al–O"}, {"frequency_cm-1": 783, "symmetry": "A1 (∥ c)", "relative_intensity": 93, "raman_active": true, "kinetic_energy": "O 72%, Al 28%", "motion": "stretches Al–O"}, {"frequency_cm-1": 793, "symmetry": "B2 (∥ b)", "relative_intensity": 80, "raman_active": true, "kinetic_energy": "O 73%, Al 27%", "motion": "stretches Al–O"}, {"frequency_cm-1": 820, "symmetry": "A2", "relative_intensity": null, "raman_active": true, "kinetic_energy": "O 80%, Al 19%", "motion": "stretches Al–O"}, {"frequency_cm-1": 926, "symmetry": "B1 (∥ a)", "relative_intensity": 3, "raman_active": true, "kinetic_energy": "O 81%, Al 19%", "motion": "stretches Al–O"}, {"frequency_cm-1": 934, "symmetry": "B2 (∥ b)", "relative_intensity": 85, "raman_active": true, "kinetic_energy": "O 80%, Al 20%", "motion": "stretches Al–O"}]}, "ground_state": {"method": "r²SCAN", "program": "dft", "energy_above_hull_meV_per_atom": 82, "magnetic_order": "none"}, "notes_on_the_results": {"notes": ["The second strongest line, at 627 cm⁻¹, is 97% as strong as the strongest, so a small error could make them change places.", "The Born charges, as means over directions and each element's atoms, are 2.73 for Al, 2.81 for Sn and −2.07 for O. A line's dipole needn't follow from the mean Born charges, since their principal values run from −2.93 to −1.24 for O."]}, "run_times": {"this_property": ["r²SCAN DFPT Γ-point phonons, permittivity and Born charges with their ground state (14 atoms, 48 k-points, further k-points of its own for the field's response): 66 s on 4 vCPUs (Intel Xeon 6975P-C)."]}}